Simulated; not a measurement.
{"formula": "Lu5GaS9", "space_group": "P-1", "property": "point defect", "of": {"defect": "interstitial H"}, "method": {"name": "r²SCAN supercell at one k-point, searched from several starting structures in PBEsol, corrected for its size, and set against HSE06's band edges", "program": "VASP 6.6.1, with our DFT code for the band edges and the permittivity, and pydefect 0.10.1 for the correction", "known_error": "Hydrogen's levels were 0.07 eV from measured ones on average in eight semiconductors; formation energies were 0.5 eV off for Schottky and Frenkel pairs, nearly all in halides, and a like calculation of neutral oxygen vacancies was 0.8 eV off."}, "notes": ["Charges from +1 to −1 were calculated, in a supercell of 60 atoms whose images lie 11.4 Å apart. There, at one mean-value k-point, away from Γ, VASP relaxed eleven defect structures with PBEsol, and then, with r²SCAN, the best at each charge that the defect held. A relaxation stops, often at its first step in the second functional, once it is predicted to gain under 4 meV more in the first or 8 meV in the second, and that gain is counted. One that runs out of steps may have up to 50 meV left. The size correction (after Kumagai and Oba) uses a static permittivity of 12.2 to 13.5 by axis.", "Only its likeliest places were calculated, so a lower one may have been missed. Only the nearest neighbours are listed, so longer bonds may be left out. HSE06 often makes so wide a gap too narrow, by a few tenths of an eV or, in the widest, by over 2 eV, so levels may lie further from one edge or both than is given, and one just inside the true gap may be missed. The edges' error also passes into the formation energies of charged states, and of those with a shallow or localised carrier.", "The remaining notes are on the crystal's structure and ground state.", "The gap in r²SCAN is typically 20 to 30% too narrow, by our tests."], "structure": {"cell": {"a": 7.745, "b": 10.045, "c": 10.147, "alpha": 106.29, "beta": 100.27, "gamma": 101.86}, "sites": [["Lu", "2i", 0.0358, 0.1891, 0.4565], ["Lu", "2i", 0.1375, 0.8537, 0.2227], ["Lu", "2i", 0.2486, 0.4896, 0.0101], ["Lu", "2i", 0.3097, 0.8218, 0.8782], ["Lu", "2i", 0.361, 0.1575, 0.7668], ["Ga", "2i", 0.3772, 0.5978, 0.4747], ["S", "2i", 0.0484, 0.6678, 0.9572], ["S", "2i", 0.0869, 0.9819, 0.8147], ["S", "2i", 0.1396, 0.3217, 0.7359], ["S", "2i", 0.1884, 0.6634, 0.6097], ["S", "2i", 0.2324, 0.0038, 0.4942], ["S", "2i", 0.3258, 0.3508, 0.3996], ["S", "2i", 0.3493, 0.6766, 0.2794], ["S", "2i", 0.418, 0.9923, 0.1545], ["S", "2i", 0.4801, 0.3338, 0.0393]], "relaxed_in": "r²SCAN", "starting_structure": "a measured one from the Crystallography Open Database"}, "values": {"host_band_gap_eV": 2.76, "stable_charges": [1, -1], "transition_levels": [{"charges": "+1/-1", "above_valence_band_eV": 2.02, "below_conduction_band_eV": 0.74}], "formation_energy_with_fermi_level_at_valence_band_top_eV": {"+1": -0.12, "-1": 3.92}, "formation_energy_with_fermi_level_in_mid_gap_eV": 1.26, "growth_for_these_energies": {"favours_the_defect": "most", "chemical_potentials_from_elements_at_0_K_eV": {"H": -0.71}, "in_equilibrium_with": ["H₂ gas at 1000 K and 1 bar"]}}, "ground_state": {"method": "r²SCAN", "program": "our DFT code", "energy_above_hull_meV_per_atom": 0, "magnetic_order": "none"}, "notes_on_the_results": {"notes": ["Aligned by the mean electrostatic potential, HSE06's valence-band top lies 0.39 eV below r²SCAN's, and its conduction-band bottom 0.20 eV above r²SCAN's, whose gap is 2.17 eV with the supercell's settings. Unless it is said below, a deep level stays put while those edges move, so its depth changes by that edge's shift.", "The level (+1/−1) takes more than one electron at once (negative U), and there the charge 0 lies 0.69 eV higher by a hydrogen-like estimate.", "At a charge of +1, it has 1 S at 1.34 Å. At a charge of −1, it has 3 Lu at 2.09 to 2.13 Å and 1 S at 2.46 Å.", "H₂ is taken as no richer than at 1000 K and 1 bar, and all else is at 0 K. Steam and hydrogen's other gaseous compounds are counted only as solids at 0 K, so in a crystal that hydrogen reduces easily the true formation energy is higher. With the Fermi level less than 0.12 eV above the valence-band top its energy is below zero, so it would form until it had pushed the Fermi level back."]}, "run_times": {"this_property": ["Our DFT code, r²SCAN single point (30 atoms, 12 k-points): 46 s on 4 vCPUs (Intel Xeon).", "Our DFT code, HSE06 single point (30 atoms, 12 k-points): 3.4 min on 32 vCPUs (Intel Xeon).", "Our DFT code, r²SCAN single point with band energies (30 atoms, 36 k-points, bands at 4 k-points): 12 s on 16 vCPUs (AMD EPYC).", "Our DFT code, r²SCAN DFPT Γ-point phonons, permittivity and Born charges with their ground state (30 atoms, 36 k-points, further k-points of its own for the field's response): 5.4 min on 16 vCPUs (AMD EPYC).", "pydefect, finite-size charge corrections, 11 runs: 1 to 3 s each on 4 vCPUs (AMD EPYC), summing to 22 s.", "Its runs, timed or not, include those on the perfect crystal, and any on an element, but not those behind its hull of competing phases."]}}